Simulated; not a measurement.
{"formula": "Ba2Zn2O2TeSe", "space_group": "P3m1", "property": "Seebeck coefficient against doping and temperature", "of": {"carriers": "electrons"}, "method": {"name": "Boltzmann equation at a constant relaxation time, on HSE06's bands with spin–orbit coupling, as our own script fitted them to its levels and r²SCAN's", "program": "The DFT code and BoltzTraP2 26.3.1", "known_error": "In our only tests with gaps over 1 eV in r²SCAN, on three oxides and TiCoSb, whose gaps reach 2.2 eV, it fell short of all 14 measured coefficients, typically by a third. Our checks add no k-points between the lines that a note describes, so a value can occasionally be off by several times what they show, above all where many bands cross near an edge, as in a supercell."}, "notes": ["Each mass is that of one parabolic band with as many electrons and the same conductivity or Seebeck coefficient.", "While one sign of carrier conducts, the coefficient depends on how the relaxation time changes with energy, and not on its length. The second set of values has scattering in proportion to the density of states, which in doped crystals missed measurements by more, nearly always falling short, and sometimes had the wrong sign.", "The highest power factor is sought among the dopings of 10¹⁷ to 10²¹ per cm³ that give the coefficient the carriers' own sign, and leave the Fermi level within 0.5 eV of the gap.", "Doping only moves the Fermi level in the static crystal's bands, which is crude at 10²¹ per cm³. Phonon drag and polarons are left out, and whether the crystal can be so doped or so heated isn't calculated.", "The remaining notes are on the crystal's structure and ground state.", "The gap of an oxide of Zn, Cd, In or tetravalent Sn in r²SCAN is often half the real one.", "With spin–orbit coupling a gap in r²SCAN is usually too narrow, so it needn't be nearer the real one than the gap without."], "caution": "Some of these results are doubtful; see the notes after them.", "values": {"net_doping_per_cm3": [1e+18, 1e+19, 1e+20, 1e+21], "seebeck_coefficient_microvolt_per_K": {"300 K": [-350, -169, -43, null], "600 K": [-442, -249, -80, null], "900 K": [-489, -292, -110, null]}, "seebeck_coefficient_with_scattering_by_density_of_states_microvolt_per_K": {"300 K": [-294, -118, -37, null], "600 K": [-392, -204, -68, null], "900 K": [-450, -257, -92, null]}, "seebeck_coefficient_by_axis_microvolt_per_K": {"a": {"300 K": [-352, -171, -44, null], "600 K": [-445, -252, -82, null], "900 K": [-492, -295, -111, null]}, "c": {"300 K": [-317, -129, -3, null], "600 K": [-383, -187, -21, null], "900 K": [-421, -224, -43, null]}}, "conductivity_over_relaxation_time_1e18_per_ohm_m_s": {"300 K": [0.11, 1.1, 9.4, null], "600 K": [0.1, 1.0, 9.2, null], "900 K": [0.098, 0.97, 8.9, null]}, "conductivity_over_relaxation_time_by_axis_1e18_per_ohm_m_s": {"a": {"300 K": [0.15, 1.5, 14, null], "600 K": [0.15, 1.5, 14, null], "900 K": [0.14, 1.4, 13, null]}, "c": {"300 K": [0.025, 0.21, 0.59, null], "600 K": [0.016, 0.14, 0.56, null], "900 K": [0.011, 0.1, 0.51, null]}}, "undoped_seebeck_coefficient_microvolt_per_K": {"900 K": -268}, "undoped_seebeck_coefficient_with_scattering_by_density_of_states_microvolt_per_K": {"900 K": -550}, "undoped_seebeck_coefficient_by_axis_microvolt_per_K": {"a": {"900 K": -250}, "c": {"900 K": -1011}}, "undoped_conductivity_over_relaxation_time_1e18_per_ohm_m_s": {"900 K": 0.00016}, "undoped_conductivity_over_relaxation_time_by_axis_1e18_per_ohm_m_s": {"a": {"900 K": 0.00024}, "c": {"900 K": 1.2e-05}}, "undoped_carriers_of_each_sign_per_cm3": {"900 K": 1000000000000000.0}, "fermi_level_above_the_conduction_band_bottom_eV": {"300 K": [-0.04, 0.04, 0.22, null], "600 K": [-0.13, 0.0, 0.21, null], "900 K": [-0.25, -0.06, 0.2, null]}, "conductivity_mass_in_electron_masses": {"300 K": [0.25, 0.26, 0.3, null], "600 K": [0.27, 0.28, 0.31, null], "900 K": [0.29, 0.29, 0.32, null]}, "seebeck_mass_in_electron_masses": {"300 K": [0.33, 0.34, 0.31, null], "600 K": [0.34, 0.34, 0.3, null], "900 K": [0.32, 0.32, 0.29, null]}, "highest_power_factor_over_relaxation_time_1e10_W_per_m_K2_s": {"300 K": 3.3, "600 K": 8.0, "900 K": 12}, "doping_at_that_power_factor_per_cm3": {"300 K": 2e+19, "600 K": 3e+19, "900 K": 5e+19}, "seebeck_coefficient_at_that_power_factor_microvolt_per_K": {"300 K": -120, "600 K": -154, "900 K": -164}, "gap_of_these_bands_eV": 1.65}, "structure": {"cell": {"a": 4.248, "c": 12.517}, "sites": [["Ba", "1a", 0, 0, 0], ["Ba", "1b", "1/3", "2/3", 0.4819], ["Zn", "1c", "2/3", "1/3", 0.2711], ["Zn", "1c", "2/3", "1/3", 0.7892], ["O", "1c", "2/3", "1/3", 0.4217], ["O", "1c", "2/3", "1/3", 0.9403], ["Te", "1a", 0, 0, 0.7044], ["Se", "1b", "1/3", "2/3", 0.2038]], "relaxed_in": "r²SCAN", "starting_structure": "a calculated one from the Open Quantum Materials Database"}, "ground_state": {"method": "r²SCAN", "program": "dft", "energy_above_hull_meV_per_atom": 43, "magnetic_order": "none"}, "notes_on_the_results": {"notes": ["The bands are r²SCAN's, corrected by a fit to HSE06's own levels at 37 k-points. Near the edges the fit misses a point that is left out of it by about 1 meV, on average.", "The bands have a gap of 1.65 eV, against a gap of 1.22 eV in r²SCAN with spin–orbit coupling.", "The sums count the calculated bands' states within 1.2 eV of the band edges, with BoltzTraP2's limit on the Fermi function's argument (fd._FD_XMAX) set to 60. For the second set, our script finds the mean squared velocity at each energy in bins of 0.005 meV, on up to eight randomly shifted k-meshes.", "BoltzTraP2 interpolated the bands from 395 k-points that symmetry leaves distinct, and misses further points near the edges by about 1 meV. The crystal's lattice planes lie up to 12.5 Å apart, so each k-point near a band edge was put on a line of 16 across the zone, at right angles to those planes. As a check, the sums were repeated with lines of half as many, and with a Fourier series that is smoother from one line to the next, each time with other random shifts. That changes the given tables of Seebeck coefficients and conductivities by 1% or less, with a coefficient's size taken as at least 86 μV/K and at most 500.", "The undoped values hang on the gap, and the coefficient above all on the assumption that electrons and holes have the same relaxation time. At 900 K they hold only for a perfect crystal, since a real one's defects can outnumber so few carriers. At 300 and 600 K so few carriers cross the gap that they aren't given.", "A null Seebeck coefficient at one doping is where the Fermi level would lie over 0.5 eV beyond the gap, which wasn't calculated.", "The values without an axis are for grains of all orientations side by side. It can conduct under 5% as well along c as it does at best, so the coefficient there is of little use."]}, "run_times": {"this_property": ["r²SCAN+SOC single point with band energies, 3 runs (8 atoms, 54 k-points): from 9 s (bands at 27 k-points) to 24 s (bands at 38 k-points) on 16 vCPUs, summing to 56 s.", "r²SCAN+SOC single point with band energies, 3 runs (8 atoms, 54 k-points): from 27 s (bands at 5 k-points) to 90 s (bands at 7 k-points) on 4 vCPUs (Intel Xeon), summing to 2.6 min.", "Gaussian-process model of a hybrid's correction to the bands, 3 runs: 1 s each on 4 vCPUs (AMD EPYC), summing to 3 s.", "HSE06+SOC single point with band energies, 2 runs (8 atoms, 36 k-points, light settings): 2.1 min (bands at 12 k-points) and 3.6 min (bands at 18 k-points) on 16 vCPUs.", "r²SCAN+SOC single point with band energies, 2 runs (8 atoms, 54 k-points): 57 s (bands at 154 k-points) and 91 s (bands at 153 k-points) on 16 vCPUs (Intel Xeon).", "BoltzTraP2, band interpolation and Boltzmann transport, 3 runs (8 atoms, 6 bands): from 25 s (395 irreducible k-points) to 28 s (211 irreducible k-points) on 4 vCPUs (Intel Xeon), summing to 81 s.", "Together these used 2.7 vCPU-hours."]}}